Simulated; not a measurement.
{"formula": "Ba5Sb2O2", "space_group": "P4/mmm", "property": "Bader charges", "method": {"name": "r²SCAN+rVV10, with Bader's analysis of the density", "program": "our DFT code", "known_error": "In our tests on over 100 crystals, our DFT code's and VASP's mean charges of an element differed by 0.01 e in the median, and by about 0.3 e at most, in perchlorates, where our DFT code's match a calculation with all the electrons."}, "notes": ["Sites are numbered by element in the order of the structure's list, and are given only where an element's atoms differ by 0.05 e or more.", "A Bader charge is not an oxidation state: in a salt it's usually smaller, and in an alloy it also counts how the atoms share the space.", "Our own script averages the atoms' charges, and gives any maximum of the density on a bond between two like atoms of a non-metal or metalloid to those atoms.", "The values leave out spin–orbit coupling.", "The remaining notes are on the crystal's structure and ground state.", "Without spin–orbit coupling, a narrow gap in r²SCAN+rVV10 of a compound of Sb, Te, Hg or Tl can be too wide as well as too narrow.", "With spin–orbit coupling a gap in r²SCAN+rVV10 is usually too narrow, so it needn't be nearer the real one than the gap without."], "values": {"mean_charges_e": {"Ba": 1.35, "Sb": -1.89, "O": -1.48}, "charges_of_unlike_sites_e": {"Sb1": -1.92, "Sb2": -1.85}, "mean_basin_volumes_Å3": {"Ba": 28.6, "Sb": 58.3, "O": 19.2}}, "structure": {"cell": {"a": 5.334, "c": 10.475}, "sites": [["Ba", "1a", 0, 0, 0], ["Ba", "4i", 0, 0.5, 0.2817], ["Sb", "1c", 0.5, 0.5, 0], ["Sb", "1d", 0.5, 0.5, 0.5], ["O", "2g", 0, 0, 0.2432]], "relaxed_in": "r²SCAN+rVV10", "starting_structure": "a calculated one from the Alexandria database"}, "ground_state": {"method": "r²SCAN+rVV10", "program": "our DFT code", "energy_above_hull_meV_per_atom": 42, "magnetic_order": "none"}, "run_times": {"this_property": ["Our DFT code, r²SCAN+rVV10 single point with Bader charges (9 atoms, 128 k-points): 16 s on 4 vCPUs (AMD EPYC)."]}}